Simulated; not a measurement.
{"formula": "MoCo2Zn", "space_group": "Fm-3m", "property": "plasma frequency and Fermi velocity", "method": {"name": "r²SCAN", "program": "The DFT code and BoltzTraP2 26.3.1", "known_error": "In our tests on 28 metals, its plasma frequencies missed the measured ones by 13% in the median and were mostly too high, most of all in the magnets Fe and FeSn, at 1.7 and 2.6 times the measured."}, "notes": ["BoltzTraP2 interpolated the bands from 145 irreducible k-points. The sums over the Fermi surface are at 300 K, without spin–orbit coupling. The plasma frequency is Drude's, unscreened. All electrons are taken to have one mean free path λ, which isn't calculated. Correlations that make electrons heavier are left out.", "These are the figures of the magnetic order that is given, and can change much with that order.", "The remaining notes are on the crystal's structure and ground state.", "r²SCAN puts the magnetic metals Cr, Fe and Co too low in energy beside many of their compounds, so one that has been made can seem unstable, most of all where that element is among its competing phases.", "r²SCAN can give a metal moments that are too large, or that the real one lacks, and can choose the wrong order."], "caution": "The crystal's structure or ground state is in some doubt; see the notes after the results.", "structure": {"cell": {"a": 5.821}, "sites": [["Mo", "4a", 0, 0, 0], ["Co", "8c", 0.25, 0.25, 0.25], ["Zn", "4b", 0.5, 0.5, 0.5]], "relaxed_in": "r²SCAN", "starting_structure": "a calculated one from the Alexandria database"}, "values": {"plasma_frequency_eV": 2.72, "rms_fermi_velocity_1e5_m_per_s": 3.71, "resistivity_times_mean_free_path_1e-16_ohm_m2": 26.1, "spin_polarisation_of_current_percent": 96}, "ground_state": {"method": "r²SCAN", "program": "dft", "energy_above_hull_meV_per_atom": 70, "magnetic_order": "ferromagnetic"}, "notes_on_the_results": {"notes": ["The mean plasma frequency is 2.69 eV for the majority spin and 0.38 eV for the minority spin, which add in squares. In these sums the two spins have 0.22 and 0.04 states per eV and atom, with root-mean-square velocities of 3.96 and 1.39 × 10⁵ m/s. With one relaxation time, the current's spin polarisation is 96%, in favour of the majority spin.", "The remaining notes are on the crystal's structure and ground state.", "The crystal's relaxation moved far from the starting structure.", "The crystal's relaxation began in space group I4/mmm with 4 atoms in the primitive cell, and ended within 0.03 Å of the higher symmetry of space group Fm-3m."]}, "run_times": {"this_property": ["r²SCAN single point with band energies, 3 runs (4 atoms, 16×16×16 k-mesh, spin-polarised): from 25 s (bands at 56 k-points) to 41 s (bands at 320 k-points) on 4 vCPUs (Intel Xeon), summing to 95 s.", "BoltzTraP2, band interpolation and Boltzmann transport, 2 runs (4 atoms, 9 bands): 5 s (56 irreducible k-points) and 6 s (145 irreducible k-points) on 4 vCPUs (AMD EPYC).", "Together these used 7.1 vCPU-minutes."]}}